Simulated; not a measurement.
{"formula": "VRhB3", "space_group": "Cmcm", "property": "electric field gradients and quadrupole couplings", "method": {"name": "r²SCAN", "program": "dft", "known_error": "In our tests on 74 crystals, 83 quadrupole couplings of various elements lay typically 10% from the measured ones, and within 25% four times in five, though small ones can be far off."}, "notes": ["The gradients are for atoms at rest. Vzz is the tensor's principal value of largest size. A coupling is the size of eQVzz/h, for the isotope's tabulated quadrupole moment Q (Stone, IAEA, INDC(NDS)-0833, 2021). A site's number counts its element's sites in the structure's order."], "caution": "Some of these results are doubtful; see the notes after them.", "values": {"sites": {"V": {"Vzz_1e21_V_per_m2": 1.69, "asymmetry": 0.18, "isotope": "51V", "quadrupole_coupling_size_MHz": 2.13, "highest_NQR_line_MHz": 0.454}, "Rh": {"Vzz_1e21_V_per_m2": 2.12, "asymmetry": 0.99}, "B1": {"Vzz_1e21_V_per_m2": -0.16, "asymmetry": 0.23, "Vzz_axis": "along b (towards a neighbouring B)", "isotope": "11B", "quadrupole_coupling_size_MHz": 0.162, "highest_NQR_line_MHz": 0.081}, "B2": {"Vzz_1e21_V_per_m2": 0.35, "asymmetry": 0.6, "Vzz_axis": "along a", "isotope": "11B", "quadrupole_coupling_size_MHz": 0.348, "highest_NQR_line_MHz": 0.184}, "B3": {"Vzz_1e21_V_per_m2": -0.18, "asymmetry": 0.4, "Vzz_axis": "along c", "isotope": "11B", "quadrupole_coupling_size_MHz": 0.178, "highest_NQR_line_MHz": 0.091}}}, "structure": {"cell": {"a": 3.128, "b": 18.052, "c": 3.046}, "sites": [["V", "4c", 0, 0.0709, 0.25], ["Rh", "4c", 0, 0.7993, 0.25], ["B", "4c", 0, 0.3811, 0.25], ["B", "4c", 0, 0.4764, 0.25], ["B", "4c", 0, 0.6729, 0.25]], "relaxed_in": "r²SCAN", "starting_structure": "a calculated one from the Open Quantum Materials Database"}, "ground_state": {"method": "r²SCAN", "program": "dft", "energy_above_hull_meV_per_atom": 48, "magnetic_order": "none"}, "notes_on_the_results": {"notes": ["By Löwdin's projections, B1's p orbital along the axis of Vzz holds 0.87 electrons, and the two across it 0.89 each on average; B2's p orbital along the axis of Vzz holds 0.92 electrons, and the two across it 0.88 each on average; B3's p orbital along the axis of Vzz holds 0.83 electrons, and the two across it 0.87 each on average. These counts move charge from anions to cations, so they compare only between sites with like neighbours, and to about 0.03 electron. In our tests an imbalance of under 0.2 electron followed the gradient poorly.", "At V and Rh, a coarser mesh of k-points may change the gradient by up to a quarter, or by 0.04 × 10²¹ V/m² where it is small.", "Where the asymmetry is near 1, Vzz's sign and axis say little."]}, "run_times": {"this_property": ["r²SCAN single point with electric field gradients, 2 runs (10 atoms): 11 s (2,080 k-points) and 19 s (5,040 k-points) on 16 vCPUs (AMD EPYC).", "r²SCAN single point (10 atoms, 1,056 k-points): 26 s on 4 vCPUs (AMD EPYC).", "Together these used 9.7 vCPU-minutes."]}}